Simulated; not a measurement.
{"subject": "A step of wet etching: the Ge–Si bond of GeH(SiH₃)F–SiH₃, attacked in water by peracetic acid, as an oxidant, with 3 further water molecules", "context": "The cluster is a free molecule that stands for one site of SiGe, with no lattice to hold it. The etchant is met in mixtures of HF, H₂O₂ and acetic acid. Clusters and etchants are crossed systematically, so this needn't be a workable etch, and one step's rate isn't a film's etch rate.", "cluster_smiles": "[F][GeH:1]([SiH3])[SiH3:2]", "etchant_smiles": "[OH:3][O:4]C(C)=O", "numbered_atoms": "1 is the centre, 2 leaves it, and 3 or an atom like it attacks, and parts from 4. Protons on N, O, S and halogens are free to move, so the names are of the starting forms.", "total_charge": 0, "method": {"search": "A learned potential (OrbMol-v2), with a correction for the solvent that we fitted to DFT, searched at random for the complexes, intermediates and saddles, with protons passing directly or by way of the other molecules. It kept only paths on which the named etchant breaks the named bond, though a water may bind the centre too, and which leave the cluster's other bonds whole. So an attack by another of the molecules, on another bond or on a capping group may be faster. Most of that search ran on a quicker network that we taught to copy the potential, which then refined the lowest. All structures are closed shells, so no path by way of radicals, or of the solid's own electrons and holes, was searched.", "structures_and_vibrations": "B3LYP-D4 in PySCF, in a C-PCM continuum of water with SMD's radii (but at least 2 Å for metals), then converged the lowest candidates, followed each saddle downhill to both its ends by relaxations in short steps, and gave the vibrations, by differences of its forces. Its basis is def2-SVP on H to F, and def2-TZVP on heavier atoms without the main groups' f functions, with diffuse functions on N, chalcogens and halogens. Every structure, vibration and energy here is from DFT or beyond. ", "energies": "Final energies are single points by PySCF, in the def2-TZVPD basis with density fitting, in SMD's continuum of water at 25 °C, with SMD18's radii for Br and I and at least 2 Å for each metal. Elements past Kr have def2's scalar-relativistic core potentials, and there is no other relativity, no spin–orbit coupling and no counterpoise correction. The second continuum is C-PCM, with 1.2 times the van der Waals radii (1.32 Å for H, and at least 2.4 Å for metals) and no surface tensions. The values in a vacuum are on the same structures. There most ions with two or more negative charges don't bind their last electrons, which only the basis holds in. CCSD(T) is a composite estimate of its basis limit in a vacuum, with ωB97M-V's solvation energy added: Hartree–Fock in quadruple zeta, MP2's correlation extrapolated from triple and quadruple zeta (both by PySCF), and Psi4's DLPNO-CCSD(T) less its local MP2 in triple zeta, with its normal cut-offs, but for a tight one on pairs and looser ones on triples. The bases are jun-cc-pV(n+d)Z for H, B to F and Al to Cl, cc-pwCVnZ for the d block, and aug-cc-pwCVnZ less its highest diffuse shell for the heavier p block, with core potentials from Cu on. The d block's outer cores and the heavier p block's d shells are correlated, and other cores are frozen. On 14 small reactions of ours, the local approximation was 0.014 eV (0.6% of their mean size) from canonical CCSD(T) on average, and at most 0.04 eV (3%), and bound every complex a little too weakly.", "charges_and_bond_orders": "Charges, Wiberg's bond orders (both in intrinsic atomic orbitals) and frontier levels are ωB97M-V's in SMD. Atoms are numbered by their lines in that point's own structure, and angles are in degrees.", "free_energies": "A free energy adds to each method's energy the zero-point and thermal terms of a rigid rotor and harmonic oscillator, with Grimme's free-rotor entropy for soft modes, at 1 mol/L. Each state is the lowest arrangement that was found for it, with no symmetry number or entropy of conformers, so values are for one bond. Changes of conformer and of hydrogen bonds, the moves of protons away from an intermediate's centre or within the reactants' and products' complexes, and a metal's uptake of water are all taken to be fast.", "barriers_and_rates": "The barrier is the largest rise in free energy along the path, from the separate reactants, their complex, or any intermediate that is reached before that rise's top. B3LYP-D4, with estimated thermal terms, judges which minima off the path are so reached. But where such a minimum seemed deep enough to raise the barrier, and its way in lay within about 30 kJ/mol of that top, ωB97M-V at 25 °C settles it for all methods. Every method's barrier is along the path that is lowest by ωB97M-V, which needn't be its own lowest. Rates are Eyring's, with no tunnelling or recrossing. The continuum is that of pure water at 25 °C at every temperature, which is a rough stand-in for a hot or concentrated bath, and its own entropy is counted in the energy. Bringing molecules together costs a gas's entropy here, so a barrier from the separate reactants probably grows too fast with temperature, by roughly 15 kJ/mol in 100 K, and these rates give no reliable activation energy."}, "known_errors": "These calculations missed their check against measurements, in every method. On 31 measured rates of molecules in water, ωB97M-V's barriers are 13 kJ/mol (17%) off on average, which is over a hundredfold in rate. It orders 49 of 53 clearly different pairs of molecules' rates rightly, but its differences are about as far off as the measured ones are large. Against 19 etch rates of Si, Ge and their compounds, each taken as one site's barrier, it's 27 kJ/mol (30%) off, and orders only 16 of 21 clear pairs rightly, so it doesn't predict selectivities. Its 22 activation energies are 30 kJ/mol (51%) too low on average. No molecule tested an oxidation, fluoride's attack on Si, or any bond of Si or Ge but Si–O, and nothing tested HfO₂, ZrO₂, a low-k film or any III–V compound but AlN. For bonds of Ge, ωB97M-V rightly makes SiGe slower than Si in TMAH, but with a barrier 40 kJ/mol (46%) too high. That of Ge in H₂O₂ is 57 (83%) too high, which wrongly makes it slower than Si there, though it really etches far faster. In our oxidations by peroxides, ωB97M-V is on average 14 kJ/mol (about 12% of the barrier) above CCSD(T) at 100 highest saddles whose O–O is over 1.7 Å, by up to 49, but on average level with it at 292 shorter ones. So a barrier with a long O–O is probably too high, and its choice between two mechanisms with unlike O–O lengths is unreliable. The products' complex is the lowest oxidised form that was found, which may lie further steps beyond the last saddle. In our own tests, three new searches in place of the one, with an earlier and less thorough way of following them up, moved 102 barriers by 4 kJ/mol (6%) on average, 13 of them by over 10, and by at most 26. Converging and vibrating the structures again in a triple-zeta basis on every atom moved 21 smaller cases' barriers by 1.2 kJ/mol (1.4%) on average, and by at most 4. The forces leave out the grid's response. Adding it, on a finer grid, moved 34 structures' free energies by 0.3 kJ/mol on average (0.4% of a typical barrier), and by at most 3.", "separate_reactants": {"about": "The zero of every level is the cluster alone at 1 mol/L, and the etchant together with its waters at 1 mol/L, each in the continuum.", "cluster": {"centre": "Ge2", "centre's_charge": 0.55, "centre's_neighbours": [{"atoms": "Ge2–Si4", "group": "SiH₃, which leaves", "length_ang": 2.4, "bond_order": 0.97, "charge": 0.44}, {"atoms": "Ge2–F1", "group": "F", "length_ang": 1.828, "bond_order": 0.58, "charge": -0.61, "hydrogen_bonds_accepted": 0, "angle_from_the_leaving_atom": 104}, {"atoms": "Ge2–Si3", "group": "SiH₃", "length_ang": 2.4, "bond_order": 0.97, "charge": 0.44, "angle_from_the_leaving_atom": 118}, {"atoms": "Ge2–H5", "group": "H", "length_ang": 1.543, "bond_order": 0.94, "charge": -0.08, "angle_from_the_leaving_atom": 113}], "highest_filled_eV": -9.676, "lowest_empty_eV": 0.758}, "etchant_with_its_waters": {"molecules": "C₂H₄O₃ + 3 H₂O", "highest_filled_eV": -11.032}}, "mechanism": "oxidation in several steps", "lowest_path_found": [{"point": "the reactants' complex", "molecules": "C₂H₄O₃ + GeSi₂H₇F + 3 H₂O", "free_energy_at_25_C_kJ_per_mol": {"ωB97M-V": 19.3, "PBE0-D3(BJ)": 22.5, "r²SCAN-D4": 22.6, "LC-ωPBE-D3(BJ)": 19.7, "ωB97M-V in C-PCM": 27.5}, "energy_without_thermal_terms_by_ωB97M-V_kJ_per_mol": -35.3, "centre": "Ge2", "centre's_charge": 0.52, "centre's_neighbours": [{"atoms": "Ge2–Si4", "group": "SiH₃, which leaves", "length_ang": 2.398, "bond_order": 0.97, "charge": 0.44}, {"atoms": "Ge2–F1", "group": "F", "length_ang": 1.861, "bond_order": 0.52, "charge": -0.59, "hydrogen_bonds_accepted": 1, "angle_from_the_leaving_atom": 102}, {"atoms": "Ge2–Si3", "group": "SiH₃", "length_ang": 2.398, "bond_order": 0.97, "charge": 0.45, "angle_from_the_leaving_atom": 118}, {"atoms": "Ge2–H13", "group": "H", "length_ang": 1.538, "bond_order": 0.94, "charge": -0.08, "angle_from_the_leaving_atom": 116}]}, {"point": "saddle 1", "what": "Between the two ends of its descents, Si4–O5 forms, H26 moves from O12 to O11, H28 moves from O11 to O10 and H29 moves from O5 to O12.", "unstable_mode_per_cm": "542i", "that_mode_mostly_changes": ["O12–H26", "O11–H26"], "free_energy_at_25_C_kJ_per_mol": {"ωB97M-V": 75.9, "PBE0-D3(BJ)": 67.9, "r²SCAN-D4": 56.2, "LC-ωPBE-D3(BJ)": 79.8, "ωB97M-V in C-PCM": 86.5}, "energy_without_thermal_terms_by_ωB97M-V_kJ_per_mol": 20.0, "centre": "Ge2", "centre's_charge": 0.47, "centre's_neighbours": [{"atoms": "Ge2–Si4", "group": "SiH₃(O), which leaves", "length_ang": 2.412, "bond_order": 0.89, "charge": 0.58}, {"atoms": "Ge2–F1", "group": "F", "length_ang": 1.858, "bond_order": 0.53, "charge": -0.59, "hydrogen_bonds_accepted": 1, "angle_from_the_leaving_atom": 118}, {"atoms": "Ge2–Si3", "group": "SiH₃", "length_ang": 2.406, "bond_order": 0.98, "charge": 0.42, "angle_from_the_leaving_atom": 116}, {"atoms": "Ge2–H13", "group": "H", "length_ang": 1.549, "bond_order": 0.94, "charge": -0.09, "angle_from_the_leaving_atom": 111}], "other_changing_bonds": [{"atoms": "Si4–O5", "length_ang": 1.964, "bond_order": 0.31}, {"atoms": "O5–H29", "length_ang": 1.569, "bond_order": 0.17}, {"atoms": "O10–H28", "length_ang": 1.564, "bond_order": 0.18}, {"atoms": "O11–H26", "length_ang": 1.208, "bond_order": 0.42}, {"atoms": "O11–H28", "length_ang": 1.024, "bond_order": 0.66}, {"atoms": "O12–H26", "length_ang": 1.208, "bond_order": 0.42}, {"atoms": "O12–H29", "length_ang": 1.021, "bond_order": 0.67}]}, {"point": "intermediate 1", "what": "an intermediate with the bond whole", "molecules": "GeSi₂C₂H₁₀O₃F⁻ + H₃O⁺ + 2 H₂O", "free_energy_at_25_C_kJ_per_mol": {"ωB97M-V": 75.5, "PBE0-D3(BJ)": 70.2, "r²SCAN-D4": 59.3, "LC-ωPBE-D3(BJ)": 83.4, "ωB97M-V in C-PCM": 81.9}, "energy_without_thermal_terms_by_ωB97M-V_kJ_per_mol": 12.7, "centre": "Ge2", "centre's_charge": 0.44, "centre's_neighbours": [{"atoms": "Ge2–Si4", "group": "SiH₃(O), which leaves", "length_ang": 2.412, "bond_order": 0.87, "charge": 0.61}, {"atoms": "Ge2–F1", "group": "F", "length_ang": 1.878, "bond_order": 0.5, "charge": -0.57, "hydrogen_bonds_accepted": 1, "angle_from_the_leaving_atom": 119}, {"atoms": "Ge2–Si3", "group": "SiH₃", "length_ang": 2.406, "bond_order": 0.98, "charge": 0.42, "angle_from_the_leaving_atom": 117}, {"atoms": "Ge2–H13", "group": "H", "length_ang": 1.55, "bond_order": 0.94, "charge": -0.08, "angle_from_the_leaving_atom": 111}]}, {"point": "saddle 2", "what": "Between the two ends of its descents, Ge2–O5 forms, Ge2–Si4 breaks, O5–O6 breaks and H27 moves from O10 to O9.", "unstable_mode_per_cm": "439i", "that_mode_mostly_changes": ["O5–O6", "Ge2–O5"], "free_energy_at_25_C_kJ_per_mol": {"ωB97M-V": 88.7, "PBE0-D3(BJ)": 75.5, "r²SCAN-D4": 48.4, "LC-ωPBE-D3(BJ)": 108.3, "ωB97M-V in C-PCM": 95.3}, "energy_without_thermal_terms_by_ωB97M-V_kJ_per_mol": 30.7, "centre": "Ge2", "centre's_charge": 0.42, "centre's_neighbours": [{"atoms": "Ge2–Si4", "group": "SiH₃(O), which leaves", "length_ang": 2.469, "bond_order": 0.73, "charge": 0.7}, {"atoms": "Ge2–F1", "group": "F", "length_ang": 1.884, "bond_order": 0.49, "charge": -0.58, "hydrogen_bonds_accepted": 1, "angle_from_the_leaving_atom": 125}, {"atoms": "Ge2–Si3", "group": "SiH₃", "length_ang": 2.409, "bond_order": 0.97, "charge": 0.42, "angle_from_the_leaving_atom": 114}, {"atoms": "Ge2–O5", "group": "O(O)(Si)", "length_ang": 2.709, "bond_order": 0.14, "charge": -0.55, "hydrogen_bonds_accepted": 1, "angle_from_the_leaving_atom": 40}, {"atoms": "Ge2–H13", "group": "H", "length_ang": 1.552, "bond_order": 0.94, "charge": -0.09, "angle_from_the_leaving_atom": 107}], "other_changing_bonds": [{"atoms": "Si4–O5", "length_ang": 1.803, "bond_order": 0.44}, {"atoms": "O5–O6", "length_ang": 1.583, "bond_order": 0.8}], "other_imaginary_modes_counted_as_real_per_cm": ["26i"]}, {"point": "the products' complex", "molecules": "GeSi₂H₇OF + C₂H₄O₂ + 3 H₂O", "free_energy_at_25_C_kJ_per_mol": {"ωB97M-V": -434.8, "PBE0-D3(BJ)": -413.0, "r²SCAN-D4": -420.4, "LC-ωPBE-D3(BJ)": -430.1, "ωB97M-V in C-PCM": -428.8}, "energy_without_thermal_terms_by_ωB97M-V_kJ_per_mol": -496.6, "centre": "Ge2", "centre's_charge": 1.05, "centre's_neighbours": [{"atoms": "Ge2–Si4", "group": "SiH₃(O), which leaves", "length_ang": 3.191, "bond_order": 0, "charge": 1.01}, {"atoms": "Ge2–F1", "group": "F", "length_ang": 1.815, "bond_order": 0.57, "charge": -0.61, "hydrogen_bonds_accepted": 0}, {"atoms": "Ge2–Si3", "group": "SiH₃", "length_ang": 2.395, "bond_order": 0.93, "charge": 0.44}, {"atoms": "Ge2–O5", "group": "O(Si)", "length_ang": 1.813, "bond_order": 0.71, "charge": -0.96, "hydrogen_bonds_accepted": 1}, {"atoms": "Ge2–H13", "group": "H", "length_ang": 1.529, "bond_order": 0.92, "charge": -0.08}]}], "barrier": {"at_25_C_kJ_per_mol": {"ωB97M-V": 88.7, "PBE0-D3(BJ)": 75.5, "r²SCAN-D4": 59.3, "LC-ωPBE-D3(BJ)": 108.3, "ωB97M-V in C-PCM": 95.3}, "range_over_the_methods_kJ_per_mol": 49.0, "that_range_as_percent_of_ωB97M-V's_barrier": 55, "by_ωB97M-V_it_runs": "from the separate reactants to saddle 2", "its_parts_by_ωB97M-V_kJ_per_mol": {"energy_in_a_vacuum": 21.7, "the_continuum": 9.1, "zero_point_energy": 2.2, "thermal_enthalpy": -1.7, "minus_T_times_entropy": 57.4}, "the_same_rise_by_the_structures'_B3LYP-D4_kJ_per_mol": 76.8}, "rates": [{"celsius": 25, "barrier_by_ωB97M-V_kJ_per_mol": 88.7, "log10_of_the_rate_per_second_with_1_mol_per_L_of_etchant": {"ωB97M-V": -2.7, "PBE0-D3(BJ)": -0.4, "r²SCAN-D4": 2.4, "LC-ωPBE-D3(BJ)": -6.2, "ωB97M-V in C-PCM": -3.9}, "log10_of_the_dilute_rate_constant_from_the_separate_reactants_by_ωB97M-V_L_per_mol_s": -2.7}, {"celsius": 80, "barrier_by_ωB97M-V_kJ_per_mol": 99.6, "log10_of_the_rate_per_second_with_1_mol_per_L_of_etchant": {"ωB97M-V": -1.9, "PBE0-D3(BJ)": 0.1, "r²SCAN-D4": 2.5, "LC-ωPBE-D3(BJ)": -4.8, "ωB97M-V in C-PCM": -2.8}}], "other_minima": [{"point": "intermediate 2", "what": "an adduct", "molecules": "GeSi₂H₉OF + C₂H₄O₃ + 2 H₂O", "free_energy_at_25_C_kJ_per_mol": {"ωB97M-V": 17.9, "PBE0-D3(BJ)": 24.1, "r²SCAN-D4": 21.4, "LC-ωPBE-D3(BJ)": 20.1, "ωB97M-V in C-PCM": 25.5}, "energy_without_thermal_terms_by_ωB97M-V_kJ_per_mol": -44.6, "centre": "Ge2", "centre's_charge": 0.5, "centre's_neighbours": [{"atoms": "Ge2–Si4", "group": "SiH₃, which leaves", "length_ang": 2.394, "bond_order": 0.97, "charge": 0.43}, {"atoms": "Ge2–F1", "group": "F", "length_ang": 1.924, "bond_order": 0.44, "charge": -0.62, "hydrogen_bonds_accepted": 1, "angle_from_the_leaving_atom": 94}, {"atoms": "Ge2–Si3", "group": "SiH₃", "length_ang": 2.392, "bond_order": 0.97, "charge": 0.45, "angle_from_the_leaving_atom": 128}, {"atoms": "Ge2–O11", "group": "OH₂", "length_ang": 2.452, "bond_order": 0.19, "charge": -0.75, "hydrogen_bonds_accepted": 0, "angle_from_the_leaving_atom": 89}, {"atoms": "Ge2–H13", "group": "H", "length_ang": 1.54, "bond_order": 0.94, "charge": -0.08, "angle_from_the_leaving_atom": 114}]}], "net_reaction": {"about": "That bond's reaction with the neutral reagent, between separate molecules in the continuum with no explicit water, each at 1 mol/L but for water, which is pure. The path's own products may differ from these, as by taking up water. Against eight measured equilibria, ωB97M-V's net reactions are 28 kJ/mol (109%) too favourable for the four in which HF replaces a borate's OH, and 6 (47%) off on average for the rest.", "smiles": "CC(=O)OO + [F][GeH]([SiH3])[SiH3] >> CC(=O)O + [F][GeH]([SiH3])[O][SiH3]", "free_energy_at_25_C_kJ_per_mol": {"ωB97M-V": -447.4, "PBE0-D3(BJ)": -423.8, "r²SCAN-D4": -428.8, "LC-ωPBE-D3(BJ)": -442.3, "CCSD(T)": -452.4, "ωB97M-V in C-PCM": -444.3}, "energy_without_thermal_terms_by_ωB97M-V_kJ_per_mol": -454.5}, "other_saddles_or_held_points": {"about": "These are the structures' own B3LYP-D4 energies, with no thermal terms, above the reactants' complex. None is on the paths above.", "list": [{"between": ["the reactants' complex", "intermediate 2"], "is_a_saddle": false, "energy_kJ_per_mol": 6.6, "changing_bonds_ang": ["Ge–O 3.46"]}, {"between": ["the reactants' complex", "an adduct"], "is_a_saddle": true, "energy_kJ_per_mol": 31.4, "changing_bonds_ang": ["Ge–O 2.20", "O–H 1.16", "O–H 1.26", "O–H 1.60"]}, {"between": ["the products' complex", "intermediate 2"], "is_a_saddle": true, "energy_kJ_per_mol": 67.0, "changing_bonds_ang": ["Ge–Si 2.52", "Ge–O 2.56", "Si–O 1.83", "O–O 1.60"]}, {"between": ["the products' complex", "an adduct"], "is_a_saddle": true, "energy_kJ_per_mol": 77.9, "changing_bonds_ang": ["Ge–Si 2.51", "Si–O 2.31", "O–O 1.69"]}]}, "starts_in_the_search": 7207, "series": ["Ge(SiH₃)–SiH₃, with H or F on the centre, in which what changes is the number of F groups on the centre", "GeH(SiH₃)F–SiH₃ with each etchant"], "structures_ang": {"the separate cluster": ["F 0.596 1.262 1.835", "Ge -0.312 0.714 0.346", "Si 1.343 0.809 -1.389", "Si -1.182 -1.435 0.966", "H -1.403 1.798 0.210", "H 0.710 0.418 -2.673", "H 1.881 2.188 -1.490", "H 2.442 -0.135 -1.065", "H -2.054 -1.297 2.159", "H -0.053 -2.347 1.273", "H -1.967 -1.975 -0.172"], "the reactants' complex": ["F -1.179 -2.615 0.119", "Ge -0.995 -0.778 0.350", "Si -2.659 -0.282 2.005", "Si -1.345 0.049 -1.873", "O 1.562 2.311 -0.566", "O 1.507 2.542 0.844", "C 0.286 2.323 1.377", "C 0.299 2.589 2.850", "O -0.670 1.942 0.731", "O 2.831 0.033 -0.613", "O 2.092 -1.587 -2.656", "O 0.413 -3.605 -1.870", "H 0.451 -0.737 0.873", "H -2.017 0.228 3.240", "H -3.414 -1.522 2.320", "H -3.596 0.737 1.472", "H -1.784 -1.081 -2.731", "H -0.106 0.638 -2.431", "H -2.414 1.076 -1.837", "H 1.638 -1.080 -3.345", "H 1.202 3.123 3.168", "H 0.249 1.616 3.364", "H -0.603 3.160 3.113", "H 2.590 -0.439 0.199", "H -0.194 -3.302 -1.161", "H 1.453 -2.296 -2.393", "H 2.042 1.414 -0.606", "H 2.531 -0.563 -1.351", "H -0.170 -3.894 -2.589"], "saddle 1": ["F 0.114 2.427 0.802", "Ge 1.756 1.652 1.195", "Si 1.579 1.450 3.586", "Si 2.376 -0.357 0.013", "O 0.469 -0.460 -0.443", "O 0.208 -1.610 -1.284", "C -0.399 -1.303 -2.438", "C -0.608 -2.526 -3.281", "O -0.739 -0.174 -2.751", "O -1.709 1.867 -1.130", "O -3.149 0.475 0.496", "O -1.326 -0.837 1.380", "H 2.689 2.824 0.801", "H 1.389 2.772 4.237", "H 2.797 0.802 4.137", "H 0.401 0.592 3.886", "H 3.800 -0.024 0.532", "H 2.702 -0.350 -1.439", "H 2.272 -1.691 0.666", "H -3.774 -0.095 0.017", "H -1.687 -2.640 -3.464", "H -0.114 -2.363 -4.251", "H -0.210 -3.430 -2.806", "H -1.011 2.127 -0.491", "H -1.034 -0.469 2.231", "H -2.268 -0.201 0.970", "H -1.286 1.174 -1.686", "H -2.668 1.051 -0.201", "H -0.568 -0.682 0.713"], "intermediate 1": ["F 0.199 2.433 0.738", "Ge 1.787 1.556 1.226", "Si 1.489 1.443 3.611", "Si 2.360 -0.502 0.108", "O 0.545 -0.456 -0.502", "O 0.278 -1.587 -1.379", "C -0.428 -1.265 -2.458", "C -0.623 -2.439 -3.368", "O -0.866 -0.142 -2.681", "O -1.515 1.776 -1.055", "O -3.230 0.687 0.415", "O -1.355 -0.928 1.426", "H 2.792 2.676 0.856", "H 1.291 2.795 4.196", "H 2.674 0.807 4.240", "H 0.288 0.613 3.895", "H 3.734 -0.226 0.789", "H 2.866 -0.527 -1.293", "H 2.140 -1.830 0.748", "H -3.886 0.165 -0.074", "H -0.195 -3.358 -2.951", "H -1.701 -2.567 -3.547", "H -0.143 -2.207 -4.331", "H -0.801 2.033 -0.401", "H -1.019 -0.613 2.279", "H -2.623 0.027 0.857", "H -1.145 1.035 -1.638", "H -2.286 1.343 -0.483", "H -0.629 -0.741 0.778"], "saddle 2": ["F 0.091 2.458 0.708", "Ge 1.697 1.546 1.079", "Si 1.561 1.451 3.482", "Si 2.401 -0.569 0.018", "O 0.677 -0.417 -0.484", "O 0.218 -1.628 -1.394", "C -0.456 -1.245 -2.456", "C -0.762 -2.392 -3.381", "O -0.799 -0.088 -2.695", "O -1.630 1.709 -1.032", "O -3.232 0.363 0.353", "O -1.229 -1.016 1.470", "H 2.688 2.650 0.621", "H 1.452 2.810 4.074", "H 2.759 0.770 4.037", "H 0.350 0.668 3.845", "H 3.665 -0.098 0.785", "H 2.992 -0.619 -1.348", "H 2.281 -1.909 0.659", "H -3.717 0.895 1.004", "H -0.187 -2.236 -4.308", "H -0.494 -3.361 -2.943", "H -1.832 -2.365 -3.632", "H -0.929 2.017 -0.385", "H -0.934 -0.663 2.324", "H -2.568 -0.172 0.873", "H -1.200 1.025 -1.645", "H -2.346 1.189 -0.463", "H -0.515 -0.775 0.834"], "the products' complex": ["F 3.277 1.831 -1.010", "Ge 1.795 0.789 -0.884", "Si 2.597 -1.439 -0.531", "Si 1.465 1.541 2.200", "O 1.042 1.508 0.600", "O -0.381 -0.958 -0.936", "C -1.206 -0.763 -1.838", "C -1.303 -1.648 -3.043", "O -2.029 0.257 -1.831", "O -1.030 -1.370 1.739", "O -1.674 1.922 0.086", "O -2.646 0.742 2.356", "H 0.952 1.285 -2.058", "H 1.885 -2.021 0.628", "H 2.361 -2.220 -1.765", "H 4.052 -1.360 -0.249", "H 0.236 1.794 2.984", "H 2.063 0.240 2.594", "H 2.449 2.622 2.453", "H -0.708 1.876 0.261", "H -0.645 -1.222 -3.821", "H -2.327 -1.674 -3.441", "H -0.947 -2.658 -2.804", "H -0.204 -1.525 2.222", "H -0.757 -1.177 0.817", "H -2.085 1.563 0.913", "H -1.875 0.888 -1.027", "H -2.313 1.212 3.136", "H -2.043 -0.036 2.249"], "intermediate 2": ["F 2.804 0.153 -1.433", "Ge 1.458 -1.201 -1.200", "Si 1.964 -1.663 1.092", "Si -0.313 0.147 -2.082", "O 0.923 2.179 1.965", "O -0.397 2.486 1.510", "C -1.148 1.389 1.270", "C -2.555 1.771 0.930", "O -0.711 0.258 1.346", "O 2.426 2.467 -0.152", "O -0.138 -3.044 -0.938", "O -2.056 -2.093 0.732", "H 2.068 -2.190 -2.210", "H 2.432 -0.427 1.762", "H 0.812 -2.239 1.819", "H 3.076 -2.652 1.105", "H -1.650 -0.437 -1.824", "H -0.108 0.257 -3.550", "H -0.245 1.507 -1.496", "H 1.477 2.284 1.120", "H -2.904 1.140 0.101", "H -2.641 2.834 0.672", "H -3.181 1.559 1.812", "H 2.571 1.620 -0.639", "H 2.019 3.064 -0.799", "H -0.526 -3.312 -1.785", "H -2.888 -1.884 0.281", "H -0.902 -2.752 -0.373", "H -1.667 -1.220 0.963"]}, "run_times": ["search by a learned potential (OrbMol-v2) plus a model of solvation (29 atoms): 890 s on 32 vCPUs (AMD EPYC).", "convergence of saddles, with the descents to their ends, by B3LYP-D4 in C-PCM water, in PySCF, 7 runs (29 atoms): 611 to 2,629 s each on 16 vCPUs (AMD EPYC, Intel Xeon).", "relaxation of the lowest candidates by B3LYP-D4 in C-PCM water, in PySCF, 4 runs (29 atoms): 493 to 739 s each on 16 vCPUs (AMD EPYC, Intel Xeon).", "vibrations by B3LYP-D4 in C-PCM water, in PySCF, 6 runs (29 atoms): 535 to 972 s each on 32 vCPUs (AMD EPYC, Intel Xeon).", "def2-TZVPD single points in PySCF, in four functionals in SMD water, and in ωB97M-V also in C-PCM and a vacuum, 10 runs (29 atoms): 546 to 884 s each on 8 vCPUs (AMD EPYC, Intel Xeon).", "search by a learned potential (OrbMol-v2) plus a model of solvation, 3 runs (11 to 18 atoms): 16 to 634 s each on 16 vCPUs (AMD EPYC).", "relaxation of the lowest candidates by B3LYP-D4 in C-PCM water, in PySCF, 5 runs (8 to 18 atoms): 30 to 246 s each on 4 vCPUs (AMD EPYC).", "vibrations by B3LYP-D4 in C-PCM water, in PySCF, 4 runs (8 to 12 atoms): 50 to 281 s each on 4 vCPUs (AMD EPYC).", "vibrations by B3LYP-D4 in C-PCM water, in PySCF (18 atoms): 214 s on 16 vCPUs (AMD EPYC).", "search by a learned potential (OrbMol-v2) plus a model of solvation, 2 runs (8 to 9 atoms): 22 to 279 s each on 4 vCPUs (AMD EPYC).", "def2-TZVPD single points in PySCF, in four functionals in SMD water, and in ωB97M-V also in C-PCM and a vacuum, 5 runs (8 to 18 atoms): 44 to 325 s each on 4 vCPUs (AMD EPYC)."]}